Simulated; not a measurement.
{"formula": "K3Dy2YO6", "space_group": "C2/m", "property": "band gap", "method": {"name": "HSE06, without phonons or spin–orbit coupling", "program": "our DFT code", "known_error": "In our tests on crystals other than halides to which it gave 4 to 6 eV, HSE06 missed 14 measured band gaps by 0.4 eV on average, nearly always too narrow, and 28 edges of absorption by as much, either way."}, "notes": ["Real 4f levels can lie within the gap, and absorb light below it.", "Coordinates of k are in the reciprocal axes of the conventional cell.", "The remaining notes are on the crystal's structure and ground state.", "Dy is calculated as trivalent, with its 4f electrons held in the core, so their moment and levels are left out. Its PAW file is pslibrary's, regenerated with an added f projector that was set by agreement with VASP."], "structure": {"cell": {"a": 5.982, "b": 10.362, "c": 6.507, "beta": 107.85}, "sites": [["K", "2a", 0, 0, 0], ["K", "4g", 0, 0.3332, 0], ["Dy", "4h", 0, 0.1667, 0.5], ["Y", "2d", 0, 0.5, 0.5], ["O", "4i", 0.2286, 0, 0.6863], ["O", "8j", 0.2288, 0.3332, 0.6862]], "relaxed_in": "r²SCAN", "starting_structure": "a calculated one from the Alexandria database"}, "values": {"band_gap_eV": 5.56, "gap_type": "indirect", "valence_top_at": "Γ", "conduction_bottom_at": "zone-boundary point k = (0.5, 0.5, −0.5)", "least_direct_gap_eV": 5.67, "least_direct_gap_at": "zone-boundary point k = (0.5, 0.5, −0.5)"}, "ground_state": {"method": "r²SCAN", "program": "our DFT code", "energy_above_hull_meV_per_atom": 0, "band_gap_eV": 4.51, "magnetic_order_without_4f_moments": "none"}, "run_times": {"this_property": ["Our DFT code, HSE06 single point with band energies (12 atoms, 30 k-points, bands at 6 k-points): 67 s on 16 vCPUs (Intel Xeon)."]}}